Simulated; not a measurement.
{"material": "amorphous Zn₄₀In₂₈Sn₂₅Ga₇ oxide", "nominal_atomic_percent": {"Ga": 2.89, "In": 11.55, "O": 58.76, "Sn": 10.31, "Zn": 16.49}, "how_its_cells_were_made": "The learned potential PET-MAD-S 1.6 cooled 6 melts of about 97 atoms (starting temperature 3300 to 4100 K) at 73 to 91 K/ps, with its pressure corrected to DFT's, to 45% of their starting temperature, and then to 300 K in a few ps. VASP, in r²SCAN+rVV10 without spin, then relaxed each glass's atoms and volume at 0 K. Springs kept the hot anions from pairing. So fast a quench leaves more disorder than a real glass has, and the composition may really crystallise or unmix.", "cell": "Number 3 of 6. One cell's values scatter about the glass's.", "atoms_in_the_cell": {"Ga": 3, "In": 11, "O": 57, "Sn": 10, "Zn": 16}, "structure": {"method": "A learned potential's quench, last relaxed in r²SCAN+rVV10 by our DFT code.", "cubic_cell_side_angstrom": 10.674, "positions_angstrom": {"Ga": [[2.11, 9.62, 1.72], [1.48, 9.55, 4.86], [0.09, 0.97, 0.49]], "In": [[0.22, 6.94, 6.42], [9.67, 8.21, 3.15], [6.97, 2.66, 5.84], [2.95, 5.29, 9.01], [7.18, 2.56, 1.71], [1.68, 6.18, 3.46], [7.54, 6.63, 5.91], [6.22, 7.52, 9.22], [5.92, 0.0, 0.44], [6.0, 10.01, 7.07], [3.86, 7.31, 0.86]], "O": [[5.23, 3.47, 1.44], [5.51, 5.62, 3.51], [3.77, 9.4, 0.7], [4.22, 6.95, 8.98], [6.89, 9.09, 10.36], [5.2, 3.97, 9.22], [2.98, 2.68, 2.51], [0.69, 3.42, 7.46], [6.17, 8.22, 3.14], [8.64, 3.77, 5.45], [2.53, 9.48, 6.28], [0.7, 8.45, 1.61], [2.67, 1.12, 8.17], [7.95, 0.8, 5.03], [6.7, 7.99, 7.24], [5.39, 1.6, 7.05], [0.48, 2.98, 4.42], [8.65, 7.28, 1.55], [3.16, 7.49, 2.84], [9.17, 5.95, 7.11], [2.35, 6.11, 0.23], [8.05, 2.9, 7.9], [10.21, 0.77, 7.62], [4.44, 1.21, 10.16], [7.66, 4.71, 1.4], [0.66, 7.93, 4.43], [0.04, 5.3, 2.45], [5.42, 2.58, 4.42], [9.89, 7.88, 9.78], [10.29, 8.79, 7.02], [1.84, 0.38, 0.41], [2.62, 3.35, 9.81], [7.83, 10.6, 7.77], [7.34, 5.78, 9.36], [8.76, 2.78, 2.93], [4.18, 7.19, 5.96], [8.65, 9.98, 2.57], [4.52, 9.5, 8.41], [0.5, 5.38, 5.11], [5.75, 6.6, 0.74], [2.53, 1.71, 5.4], [3.39, 4.07, 7.2], [6.3, 4.88, 6.34], [3.1, 4.8, 4.44], [1.93, 8.91, 9.07], [1.87, 6.54, 7.61], [8.28, 8.8, 5.02], [10.5, 5.25, 10.02], [5.39, 10.14, 5.07], [9.66, 10.49, 10.21], [7.31, 1.54, 10.53], [10.09, 2.37, 10.18], [2.37, 10.38, 3.39], [6.23, 0.66, 2.37], [0.04, 0.07, 4.88], [0.23, 1.13, 2.27], [8.41, 6.19, 3.99]], "Sn": [[4.1, 2.52, 8.37], [7.0, 6.45, 2.41], [1.64, 1.65, 3.58], [9.21, 10.26, 6.24], [3.2, 8.08, 7.52], [8.7, 1.32, 9.04], [3.08, 10.43, 9.59], [6.96, 10.0, 3.77], [4.48, 3.89, 3.3], [9.71, 4.32, 3.91]], "Zn": [[9.59, 3.93, 7.08], [9.18, 6.3, 9.01], [4.6, 7.63, 4.16], [4.42, 5.3, 6.07], [9.38, 1.01, 3.49], [1.78, 3.93, 5.82], [0.03, 9.38, 8.82], [4.33, 1.1, 5.29], [1.19, 1.5, 6.96], [6.12, 4.77, 0.07], [0.74, 7.13, 0.02], [3.54, 2.59, 0.67], [8.72, 8.9, 0.34], [9.46, 5.29, 0.93], [0.67, 3.61, 9.42], [6.79, 4.39, 8.16]]}}, "density": {"method": "The volume that VASP's r²SCAN+rVV10 gave after the learned potential's quench.", "known_error": "It was 4% from the measured density (root mean square) in 45 oxide glasses and dense films.", "g_per_cm3": 6.3}, "thermal_conductivity": {"method": "Calculated by the harmonic theory of Allen and Feldman, in r²SCAN+rVV10 without spin, by our plane-wave PAW DFT code. That relaxed the cell's atoms again at its volume, to 0.003 eV/Å, and found its force constants by perturbation theory, at 500 eV and Γ. They were interpolated to 4×4×4 wavevectors, with the long-ranged forces of the Born charges. A mode's diffusivity sums its couplings to the others by the heat flux, and we gave that sum's delta function a Gaussian's standard deviation of 1 meV, which is four spacings of the lower half of the modes. The modes have Bose–Einstein statistics, and the structure is frozen at every temperature. Anharmonicity, the long free paths of sound waves, any electrons' heat and a film's interfaces are left out.", "known_error": "It usually reads low, and it failed its check on films. For about 55 bulk oxide glasses at room temperature, it gave a median 0.8 of the measured value, and 0.65 to 1.1 for eight in ten. About a quarter of those were measured as diffusivities, which we multiplied by our own heat capacities. For 19 oxide and nitride films the median was 0.8 too, but that range was 0.5 to 1.6, and it predicted the changes between one laboratory's films no better than assuming none. In–Zn and In–Ga–Zn oxides read 0.45 to 0.75, and no oxide of Hf or Zr could be checked. Other temperatures are nearly unchecked, and the cold values can be much lower still, as Si₃N₄'s was at 100 K.", "at_300_k_w_per_m_k": 0.779, "along_x_y_and_z_at_300_k_w_per_m_k": [0.779, 0.775, 0.784], "by_temperature_w_per_m_k": {"100 K": 0.456, "150 K": 0.588, "200 K": 0.677, "250 K": 0.738, "300 K": 0.779, "400 K": 0.83, "500 K": 0.857, "600 K": 0.873}}, "dielectric_response": {"method": "Perturbation theory in r²SCAN+rVV10 by our DFT code, on a shifted 2×2×2 mesh, with the ions' part from the harmonic modes at Γ. One soft mode can dominate that part in a cell.", "known_error": "These weren't themselves checked against measurements. In 356 oxide cells both constants were a median 2% above those of a method in VASP, whose static constant erred by about 25% against measured oxides. That one was 1.6 to 1.8 times too high for five of nine films with much La or Zr, and only 0.4 to 0.6 of the four highest measured constants, those of Nb₂O₅, SrTa₂O₆, LaLuO₃ and a bismuth borate.", "electronic_dielectric_constant": 4.32, "static_dielectric_constant": 16.7, "mean_born_charges_e": {"Ga": 2.89, "In": 3.26, "O": -2.09, "Sn": 4.0, "Zn": 2.18}}, "run_times": ["r²SCAN+rVV10 relaxation, perturbation theory with a field and Allen–Feldman sums in our DFT code (97 atoms): 587 s on 16 vCPUs (AMD EPYC)."]}